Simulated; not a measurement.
{"material": "amorphous Be₀.₇Zr₀.₃O₁.₃ on GaN", "family": "amorphous insulators on GaN and silicon carbide", "design": {"channel": "GaN", "host": "Be", "guest": "Zr", "share": 0.3, "nitrogen": 0}, "what": "one periodic stack of amorphous Be₀.₇Zr₀.₃O₁.₃ and GaN(0001), with two interfaces", "formula": "Be40Ga120Zr17H18N120O83", "method": "Quenched from the melt with the learned potential PET-MAD, and partly relaxed in r²SCAN with the channel's inner planes held. The barriers use this stack's line-up, HSE06 edges for the channel, and dielectric-dependent PBE0 edges for the vibrating glass. The channel is two mirrored halves, whose backs are capped with hydrogen and face each other across a gap.", "check_against_measurements": {"summary": "Barriers for holes were compared with 18 photoemission values from three groups, mostly of simple oxides on GaN. A change of insulator within one group's values was 0.63 eV off, against 1.03 eV for predicting no change, but among the metal oxides alone it was hardly better than predicting no change. Barriers for electrons failed the same check (1.6 eV off, no better than no change), and oxynitrides, the interface's own dipole and the other properties are unchecked.", "properties": {"barrier for holes": {"bar": "missed, with an error in a change of 0.63 eV, where 0.5 was allowed and predicting no change gives 1.03", "least_change_taken_as_resolved": "0.65 eV"}}, "failed": {"barrier for electrons": "an error in a change of 1.63 eV, against a bar of 0.50 and 1.60 for predicting no change"}}, "known_limit": "Against 12 measured cases on GaN and SiC, ten of this method's conduction edges were within about 0.8 eV, as often high as low. MgO's was about 3 eV too low, and that of an oxide of Al and Ti 1.5 eV too high. So a change in the barrier for electrons between insulators was no better than predicting none.", "caveats": ["By our own rule, a cell is partly crystallised if its cations' strongest Bragg peak is over half a perfect crystal's. Glassy ones have 0.15 to 0.4 of it, and some lie between.", "The hybrid's gaps of these glasses can miss those of real films by about 2 eV either way. Silica's is 9.9 eV against a measured 8.9 (Afanas'ev and Stesmans, 2000), and MgO's barriers on GaN are 2.3 eV for holes and 0.1 for electrons, against a measured 1.2 and 2.8 (Supardan and colleagues, 2019)."], "quench_ps": 13.8, "partly_crystallised": false, "strongest_bragg_peak_of_the_cations": 0.117, "barriers_ev": {"electrons": 2.213, "holes": 1.184}, "r2scan_gap_at_one_k_point_ev": 2.288, "largest_force_left_ev_angstrom": 0.054, "structure_from_learned_potential": {"lattice_angstrom": [[9.567, 5.524, 0.0], [-9.567, 5.524, 0.0], [0.0, 0.0, 45.387]], "sites_fractional": [["Ga", 0.9968, 0.4881, 0.6187], ["Ga", 0.1658, 0.8376, 0.6194], ["Ga", 0.9923, 0.9936, 0.618], ["Ga", 0.169, 0.3333, 0.62], ["Ga", 0.3324, 0.6725, 0.6187], ["Ga", 0.3382, 0.1694, 0.6192], ["Ga", 0.5032, 0.5086, 0.6203], ["Ga", 0.6666, 0.8351, 0.6167], ["Ga", 0.4997, 0.9986, 0.618], ["Ga", 0.6656, 0.3269, 0.6174], ["Ga", 0.8279, 0.655, 0.6143], ["Ga", 0.8374, 0.1642, 0.616], ["N", 0.1611, 0.6654, 0.6062], ["N", 0.3338, 0.0005, 0.6042], ["N", 0.166, 0.1637, 0.6064], ["N", 0.3338, 0.503, 0.6059], ["N", 0.4975, 0.833, 0.6035], ["N", 0.5029, 0.3402, 0.6051], ["N", 0.6662, 0.6676, 0.6032], ["N", 0.832, 0.9965, 0.6017], ["N", 0.6668, 0.1609, 0.6034], ["N", 0.8333, 0.4902, 0.6026], ["N", 0.997, 0.8279, 0.6038], ["N", 0.0062, 0.3308, 0.6026], ["Ga", 0.1654, 0.6664, 0.562], ["Ga", 0.3334, 0.0, 0.5613], ["Ga", 0.1664, 0.1666, 0.562], ["Ga", 0.3334, 0.5003, 0.5619], ["Ga", 0.4997, 0.8335, 0.5608], ["Ga", 0.5005, 0.335, 0.5617], ["Ga", 0.6658, 0.6667, 0.5606], ["Ga", 0.8333, 0.9994, 0.56], ["Ga", 0.6667, 0.1655, 0.5607], ["Ga", 0.8337, 0.498, 0.5603], ["Ga", 0.0002, 0.8332, 0.5609], ["Ga", 0.0013, 0.3333, 0.5606], ["N", 0.0, 0.5, 0.5469], ["N", 0.1667, 0.8333, 0.5469], ["N", 0.0, 0.0, 0.5469], ["N", 0.1667, 0.3333, 0.5469], ["N", 0.3333, 0.6667, 0.5469], ["N", 0.3333, 0.1667, 0.5469], ["N", 0.5, 0.5, 0.5469], ["N", 0.6667, 0.8333, 0.5469], ["N", 0.5, 0.0, 0.5469], ["N", 0.6667, 0.3333, 0.5469], ["N", 0.8333, 0.6667, 0.5469], ["N", 0.8333, 0.1667, 0.5469], ["Ga", 0.0, 0.5, 0.5037], ["Ga", 0.1667, 0.8333, 0.5037], ["Ga", 0.0, 0.0, 0.5037], ["Ga", 0.1667, 0.3333, 0.5037], ["Ga", 0.3333, 0.6667, 0.5037], ["Ga", 0.3333, 0.1667, 0.5037], ["Ga", 0.5, 0.5, 0.5037], ["Ga", 0.6667, 0.8333, 0.5037], ["Ga", 0.5, 0.0, 0.5037], ["Ga", 0.6667, 0.3333, 0.5037], ["Ga", 0.8333, 0.6667, 0.5037], ["Ga", 0.8333, 0.1667, 0.5037], ["N", 0.1667, 0.6667, 0.4896], ["N", 0.3333, 1.0, 0.4896], ["N", 0.1667, 0.1667, 0.4896], ["N", 0.3333, 0.5, 0.4896], ["N", 0.5, 0.8333, 0.4896], ["N", 0.5, 0.3333, 0.4896], ["N", 0.6667, 0.6667, 0.4896], ["N", 0.8333, 1.0, 0.4896], ["N", 0.6667, 0.1667, 0.4896], ["N", 0.8333, 0.5, 0.4896], ["N", 0.0, 0.8333, 0.4896], ["N", 1.0, 0.3333, 0.4896], ["Ga", 0.1667, 0.6667, 0.4465], ["Ga", 0.3333, 1.0, 0.4465], ["Ga", 0.1667, 0.1667, 0.4465], ["Ga", 0.3333, 0.5, 0.4465], ["Ga", 0.5, 0.8333, 0.4465], ["Ga", 0.5, 0.3333, 0.4465], ["Ga", 0.6667, 0.6667, 0.4465], ["Ga", 0.8333, 1.0, 0.4465], ["Ga", 0.6667, 0.1667, 0.4465], ["Ga", 0.8333, 0.5, 0.4465], ["Ga", 0.0, 0.8333, 0.4465], ["Ga", 1.0, 0.3333, 0.4465], ["N", 0.0, 0.5, 0.4324], ["N", 0.1667, 0.8333, 0.4324], ["N", 0.0, 0.0, 0.4324], ["N", 0.1667, 0.3333, 0.4324], ["N", 0.3333, 0.6667, 0.4324], ["N", 0.3333, 0.1667, 0.4324], ["N", 0.5, 0.5, 0.4324], ["N", 0.6667, 0.8333, 0.4324], ["N", 0.5, 0.0, 0.4324], ["N", 0.6667, 0.3333, 0.4324], ["N", 0.8333, 0.6667, 0.4324], ["N", 0.8333, 0.1667, 0.4324], ["Ga", 0.0, 0.5, 0.3893], ["Ga", 0.1667, 0.8333, 0.3893], ["Ga", 0.0, 0.0, 0.3893], ["Ga", 0.1667, 0.3333, 0.3893], ["Ga", 0.3333, 0.6667, 0.3893], ["Ga", 0.3333, 0.1667, 0.3893], ["Ga", 0.5, 0.5, 0.3893], ["Ga", 0.6667, 0.8333, 0.3893], ["Ga", 0.5, 0.0, 0.3893], ["Ga", 0.6667, 0.3333, 0.3893], ["Ga", 0.8333, 0.6667, 0.3893], ["Ga", 0.8333, 0.1667, 0.3893], ["N", 0.1667, 0.6667, 0.3752], ["N", 0.3333, 1.0, 0.3752], ["N", 0.1667, 0.1667, 0.3752], ["N", 0.3333, 0.5, 0.3752], ["N", 0.5, 0.8333, 0.3752], ["N", 0.5, 0.3333, 0.3752], ["N", 0.6667, 0.6667, 0.3752], ["N", 0.8333, 1.0, 0.3752], ["N", 0.6667, 0.1667, 0.3752], ["N", 0.8333, 0.5, 0.3752], ["N", 0.0, 0.8333, 0.3752], ["N", 1.0, 0.3333, 0.3752], ["H", 0.3333, 1.0, 0.3527], ["H", 0.1667, 0.1667, 0.3527], ["H", 0.3333, 0.5, 0.3527], ["H", 0.5, 0.8333, 0.3527], ["H", 0.6667, 0.6667, 0.3527], ["H", 0.6667, 0.1667, 0.3527], ["H", 0.8333, 0.5, 0.3527], ["H", 0.0, 0.8333, 0.3527], ["H", 1.0, 0.3333, 0.3527], ["Ga", 1.0, 0.4994, 0.0002], ["Ga", 0.1665, 0.8341, 0.9979], ["Ga", 0.9971, 0.0025, 0.9981], ["Ga", 0.1725, 0.3439, 0.9978], ["Ga", 0.3331, 0.6711, 0.0004], ["Ga", 0.3344, 0.1688, 0.0065], ["Ga", 0.5004, 0.5119, 0.9971], ["Ga", 0.6683, 0.8342, 0.0044], ["Ga", 0.5016, 0.0048, 0.9982], ["Ga", 0.6678, 0.3345, 0.0026], ["Ga", 0.8367, 0.6679, 0.001], ["Ga", 0.8289, 0.1672, 0.0006], ["N", 0.1647, 0.6677, 0.0138], ["N", 0.3339, 0.0017, 0.0141], ["N", 0.1671, 0.1719, 0.0119], ["N", 0.3348, 0.5049, 0.0144], ["N", 0.4999, 0.8386, 0.0146], ["N", 0.4997, 0.3412, 0.0125], ["N", 0.6682, 0.6647, 0.0148], ["N", 0.8351, 0.0043, 0.0152], ["N", 0.6639, 0.1661, 0.0154], ["N", 0.8353, 0.4998, 0.0156], ["N", 0.0036, 0.8401, 0.013], ["N", 0.0007, 0.3311, 0.0133], ["Ga", 0.1663, 0.6667, 0.0568], ["Ga", 0.3336, 0.9983, 0.0575], ["Ga", 0.1648, 0.1674, 0.057], ["Ga", 0.3338, 0.5007, 0.0569], ["Ga", 0.4994, 0.8343, 0.0574], ["Ga", 0.5015, 0.3364, 0.0574], ["Ga", 0.6667, 0.6652, 0.0575], ["Ga", 0.8341, 0.0011, 0.0577], ["Ga", 0.6662, 0.1656, 0.0577], ["Ga", 0.8345, 0.5002, 0.0578], ["Ga", 0.0011, 0.8346, 0.0564], ["Ga", 0.0001, 0.3331, 0.0566], ["N", 0.0, 0.5, 0.0713], ["N", 0.1667, 0.8333, 0.0713], ["N", 0.0, 0.0, 0.0713], ["N", 0.1667, 0.3333, 0.0713], ["N", 0.3333, 0.6667, 0.0713], ["N", 0.3333, 0.1667, 0.0713], ["N", 0.5, 0.5, 0.0713], ["N", 0.6667, 0.8333, 0.0713], ["N", 0.5, 0.0, 0.0713], ["N", 0.6667, 0.3333, 0.0713], ["N", 0.8333, 0.6667, 0.0713], ["N", 0.8333, 0.1667, 0.0713], ["Ga", 0.0, 0.5, 0.1144], ["Ga", 0.1667, 0.8333, 0.1144], ["Ga", 0.0, 0.0, 0.1144], ["Ga", 0.1667, 0.3333, 0.1144], ["Ga", 0.3333, 0.6667, 0.1144], ["Ga", 0.3333, 0.1667, 0.1144], ["Ga", 0.5, 0.5, 0.1144], ["Ga", 0.6667, 0.8333, 0.1144], ["Ga", 0.5, 0.0, 0.1144], ["Ga", 0.6667, 0.3333, 0.1144], ["Ga", 0.8333, 0.6667, 0.1144], ["Ga", 0.8333, 0.1667, 0.1144], ["N", 0.1667, 0.6667, 0.1286], ["N", 0.3333, 1.0, 0.1286], ["N", 0.1667, 0.1667, 0.1286], ["N", 0.3333, 0.5, 0.1286], ["N", 0.5, 0.8333, 0.1286], ["N", 0.5, 0.3333, 0.1286], ["N", 0.6667, 0.6667, 0.1286], ["N", 0.8333, 1.0, 0.1286], ["N", 0.6667, 0.1667, 0.1286], ["N", 0.8333, 0.5, 0.1286], ["N", 0.0, 0.8333, 0.1286], ["N", 1.0, 0.3333, 0.1286], ["Ga", 0.1667, 0.6667, 0.1717], ["Ga", 0.3333, 1.0, 0.1717], ["Ga", 0.1667, 0.1667, 0.1717], ["Ga", 0.3333, 0.5, 0.1717], ["Ga", 0.5, 0.8333, 0.1717], ["Ga", 0.5, 0.3333, 0.1717], ["Ga", 0.6667, 0.6667, 0.1717], ["Ga", 0.8333, 1.0, 0.1717], ["Ga", 0.6667, 0.1667, 0.1717], ["Ga", 0.8333, 0.5, 0.1717], ["Ga", 0.0, 0.8333, 0.1717], ["Ga", 1.0, 0.3333, 0.1717], ["N", 0.0, 0.5, 0.1858], ["N", 0.1667, 0.8333, 0.1858], ["N", 0.0, 0.0, 0.1858], ["N", 0.1667, 0.3333, 0.1858], ["N", 0.3333, 0.6667, 0.1858], ["N", 0.3333, 0.1667, 0.1858], ["N", 0.5, 0.5, 0.1858], ["N", 0.6667, 0.8333, 0.1858], ["N", 0.5, 0.0, 0.1858], ["N", 0.6667, 0.3333, 0.1858], ["N", 0.8333, 0.6667, 0.1858], ["N", 0.8333, 0.1667, 0.1858], ["Ga", 0.0, 0.5, 0.2289], ["Ga", 0.1667, 0.8333, 0.2289], ["Ga", 0.0, 0.0, 0.2289], ["Ga", 0.1667, 0.3333, 0.2289], ["Ga", 0.3333, 0.6667, 0.2289], ["Ga", 0.3333, 0.1667, 0.2289], ["Ga", 0.5, 0.5, 0.2289], ["Ga", 0.6667, 0.8333, 0.2289], ["Ga", 0.5, 0.0, 0.2289], ["Ga", 0.6667, 0.3333, 0.2289], ["Ga", 0.8333, 0.6667, 0.2289], ["Ga", 0.8333, 0.1667, 0.2289], ["N", 0.1667, 0.6667, 0.243], ["N", 0.3333, 1.0, 0.243], ["N", 0.1667, 0.1667, 0.243], ["N", 0.3333, 0.5, 0.243], ["N", 0.5, 0.8333, 0.243], ["N", 0.5, 0.3333, 0.243], ["N", 0.6667, 0.6667, 0.243], ["N", 0.8333, 1.0, 0.243], ["N", 0.6667, 0.1667, 0.243], ["N", 0.8333, 0.5, 0.243], ["N", 0.0, 0.8333, 0.243], ["N", 1.0, 0.3333, 0.243], ["H", 0.3333, 1.0, 0.2655], ["H", 0.1667, 0.1667, 0.2655], ["H", 0.3333, 0.5, 0.2655], ["H", 0.5, 0.8333, 0.2655], ["H", 0.6667, 0.6667, 0.2655], ["H", 0.6667, 0.1667, 0.2655], ["H", 0.8333, 0.5, 0.2655], ["H", 0.0, 0.8333, 0.2655], ["H", 1.0, 0.3333, 0.2655], ["O", 0.6835, 0.2271, 0.9132], ["Be", 0.5349, 0.6822, 0.7407], ["Zr", 0.5412, 0.1624, 0.8826], ["Zr", 0.8224, 0.4381, 0.685], ["O", 0.1381, 0.7351, 0.7385], ["O", 0.8768, 0.1476, 0.6545], ["Be", 0.0979, 0.6377, 0.7127], ["Be", 0.8989, 0.1175, 0.7239], ["O", 0.1034, 0.2181, 0.7918], ["O", 0.7849, 0.1422, 0.9596], ["O", 0.1581, 0.5393, 0.7081], ["O", 0.3404, 0.9112, 0.771], ["O", 0.1554, 0.1328, 0.6959], ["O", 0.6688, 0.2871, 0.6568], ["O", 0.039, 0.0132, 0.8276], ["Zr", 0.5222, 0.4663, 0.8903], ["Be", 0.3956, 0.851, 0.6758], ["O", 0.1679, 0.6543, 0.8082], ["O", 0.1958, 0.3931, 0.9576], ["Be", 0.7927, 0.5538, 0.8865], ["O", 0.3055, 0.079, 0.805], ["Be", 0.4185, 0.6279, 0.7903], ["Zr", 0.2775, 0.0482, 0.6895], ["O", 0.0061, 0.2585, 0.7039], ["Be", 0.7616, 0.1345, 0.785], ["O", 0.371, 0.1819, 0.6587], ["O", 0.6154, 0.8396, 0.7549], ["O", 0.536, 0.7447, 0.8084], ["O", 0.6124, 0.5925, 0.7455], ["O", 0.8902, 0.2746, 0.7985], ["O", 0.6091, 0.0583, 0.8483], ["O", 0.9183, 0.549, 0.8975], ["O", 0.6735, 0.4745, 0.7009], ["O", 0.3467, 0.8379, 0.8397], ["O", 0.7425, 0.7183, 0.6934], ["Be", 0.0176, 0.5704, 0.8205], ["O", 0.8812, 0.3842, 0.7225], ["Be", 0.2934, 0.8377, 0.7404], ["Zr", 0.9483, 0.7875, 0.6798], ["Zr", 0.6129, 0.9483, 0.721], ["O", 0.6683, 0.861, 0.6566], ["Be", 0.621, 0.7353, 0.6785], ["Zr", 0.3487, 0.8462, 0.933], ["Be", 0.7646, 0.235, 0.7279], ["O", 0.3747, 0.104, 0.7282], ["Zr", 0.0817, 0.5246, 0.8829], ["O", 0.1587, 0.8775, 0.6595], ["O", 0.7794, 0.1286, 0.7472], ["Zr", 0.4323, 0.1261, 0.77], ["Be", 0.3411, 0.4907, 0.9407], ["O", 0.9736, 0.4498, 0.8428], ["Zr", 0.2744, 0.3848, 0.7618], ["O", 0.4873, 0.9983, 0.6601], ["O", 0.9925, 0.4709, 0.9594], ["O", 0.284, 0.2728, 0.8377], ["Be", 0.3662, 0.1965, 0.8295], ["O", 0.6755, 0.3178, 0.9626], ["Zr", 0.7735, 0.6416, 0.8237], ["Be", 0.5743, 0.7216, 0.8409], ["Be", 0.6521, 0.1734, 0.9469], ["Be", 0.7599, 0.6626, 0.7653], ["O", 0.5156, 0.7176, 0.7054], ["O", 0.7926, 0.9951, 0.7021], ["O", 0.512, 0.2181, 0.8389], ["Be", 0.3896, 0.6079, 0.8746], ["O", 0.9917, 0.634, 0.6904], ["Zr", 0.1867, 0.855, 0.8073], ["Be", 0.1211, 0.1976, 0.8273], ["Be", 0.0807, 0.9597, 0.8573], ["O", 0.7584, 0.9816, 0.8951], ["Be", 0.159, 0.2734, 0.6945], ["Be", 0.5826, 0.142, 0.8236], ["Be", 0.0144, 0.2887, 0.7816], ["O", 0.8645, 0.6798, 0.7407], ["O", 0.1744, 0.3597, 0.6617], ["O", 0.8582, 0.641, 0.9625], ["Be", 0.0746, 0.408, 0.9434], ["O", 0.3278, 0.4816, 0.8033], ["Be", 0.6032, 0.8643, 0.894], ["O", 0.1718, 0.8961, 0.8531], ["Be", 0.4995, 0.9007, 0.8485], ["Be", 0.0616, 0.0332, 0.7195], ["Be", 0.9459, 0.3069, 0.8304], ["Be", 0.9881, 0.2915, 0.6691], ["Be", 0.8204, 0.9915, 0.6675], ["O", 0.7853, 0.0049, 0.7985], ["O", 0.9654, 0.6788, 0.8201], ["O", 0.5327, 0.8233, 0.9228], ["O", 0.2088, 0.8441, 0.9592], ["Zr", 0.963, 0.9887, 0.7845], ["O", 0.3892, 0.8712, 0.7103], ["Zr", 0.8675, 0.0033, 0.8566], ["O", 0.2565, 0.5699, 0.8562], ["O", 0.9957, 0.2117, 0.8451], ["O", 0.5246, 0.5623, 0.6611], ["O", 0.3384, 0.7073, 0.6595], ["Zr", 0.7993, 0.9889, 0.94], ["O", 0.483, 0.5499, 0.9576], ["O", 0.7877, 0.785, 0.7872], ["Be", 0.2708, 0.8572, 0.8721], ["O", 0.6102, 0.141, 0.7898], ["O", 0.3886, 0.5982, 0.7568], ["Zr", 0.3248, 0.5512, 0.6894], ["O", 0.9355, 0.9406, 0.6567], ["O", 0.3938, 0.9745, 0.8939], ["O", 0.6887, 0.5198, 0.7889], ["O", 0.3827, 0.5275, 0.9057], ["O", 0.4472, 0.2715, 0.8946], ["O", 0.7988, 0.6005, 0.6537], ["O", 0.5068, 0.0296, 0.9573], ["O", 0.7408, 0.7884, 0.845], ["O", 0.6441, 0.1528, 0.7059], ["Be", 0.518, 0.7216, 0.9499], ["O", 0.4778, 0.5505, 0.8523], ["Zr", 0.8247, 0.4835, 0.9394], ["Be", 0.5946, 0.1477, 0.6738], ["O", 0.0532, 0.3859, 0.9107], ["O", 0.9619, 0.4167, 0.6568], ["Be", 0.0275, 0.7851, 0.7444], ["O", 0.9849, 0.0639, 0.7429], ["O", 0.0662, 0.8991, 0.7149], ["O", 0.0884, 0.3773, 0.7552], ["O", 0.9693, 0.02, 0.9587], ["O", 0.6712, 0.8219, 0.9641], ["O", 0.9896, 0.9701, 0.8807], ["Be", 0.727, 0.6125, 0.7208], ["Be", 0.3515, 0.4335, 0.8329], ["Be", 0.5673, 0.4627, 0.7668], ["O", 0.3625, 0.6971, 0.9602], ["O", 0.2175, 0.7278, 0.8966], ["O", 0.7023, 0.5155, 0.8591], ["Be", 0.6628, 0.5637, 0.6748], ["O", 0.0655, 0.8797, 0.7752], ["O", 0.2878, 0.3873, 0.715], ["Be", 0.0366, 0.3945, 0.7241], ["Be", 0.6711, 0.8473, 0.7884], ["Be", 0.2724, 0.6776, 0.8329], ["O", 0.6978, 0.54, 0.9133], ["O", 0.52, 0.7871, 0.8664], ["O", 0.4306, 0.3228, 0.7677]]}, "structure_after_r2scan": {"lattice_angstrom": [[9.567, 5.524, 0.0], [-9.567, 5.524, 0.0], [0.0, 0.0, 45.387]], "sites_fractional": [["Ga", 0.9969, 0.4874, 0.6187], ["Ga", 0.1662, 0.8371, 0.6193], ["Ga", 0.9927, 0.9929, 0.618], ["Ga", 0.1694, 0.3329, 0.62], ["Ga", 0.3325, 0.6718, 0.6188], ["Ga", 0.3382, 0.1689, 0.619], ["Ga", 0.5039, 0.508, 0.6204], ["Ga", 0.6666, 0.8347, 0.6169], ["Ga", 0.4994, 0.9979, 0.6182], ["Ga", 0.6656, 0.3256, 0.6176], ["Ga", 0.8278, 0.6541, 0.6143], ["Ga", 0.8378, 0.1635, 0.6161], ["N", 0.1614, 0.6648, 0.6061], ["N", 0.3341, 0.0, 0.6042], ["N", 0.1661, 0.1634, 0.6062], ["N", 0.3346, 0.5028, 0.606], ["N", 0.4978, 0.8327, 0.6036], ["N", 0.5033, 0.3394, 0.6052], ["N", 0.6665, 0.6673, 0.6033], ["N", 0.8323, 0.9959, 0.6017], ["N", 0.6669, 0.1602, 0.6036], ["N", 0.8332, 0.4891, 0.6027], ["N", 0.997, 0.8271, 0.6039], ["N", 0.0062, 0.3301, 0.6027], ["Ga", 0.1654, 0.6664, 0.562], ["Ga", 0.3335, 0.0, 0.5613], ["Ga", 0.1664, 0.1666, 0.5621], ["Ga", 0.3335, 0.5003, 0.562], ["Ga", 0.4997, 0.8336, 0.5609], ["Ga", 0.5007, 0.335, 0.5617], ["Ga", 0.6659, 0.6668, 0.5607], ["Ga", 0.8332, 0.9994, 0.5601], ["Ga", 0.6666, 0.1654, 0.5609], ["Ga", 0.8336, 0.4977, 0.5604], ["Ga", 0.0002, 0.833, 0.561], ["Ga", 0.0013, 0.3332, 0.5607], ["N", 0.0, 0.5, 0.5469], ["N", 0.1667, 0.8333, 0.5469], ["N", 0.0, 0.0, 0.5469], ["N", 0.1667, 0.3333, 0.5469], ["N", 0.3333, 0.6667, 0.5469], ["N", 0.3333, 0.1667, 0.5469], ["N", 0.5, 0.5, 0.5469], ["N", 0.6667, 0.8333, 0.5469], ["N", 0.5, 0.0, 0.5469], ["N", 0.6667, 0.3333, 0.5469], ["N", 0.8333, 0.6667, 0.5469], ["N", 0.8333, 0.1667, 0.5469], ["Ga", 0.0, 0.5, 0.5037], ["Ga", 0.1667, 0.8333, 0.5037], ["Ga", 0.0, 0.0, 0.5037], ["Ga", 0.1667, 0.3333, 0.5037], ["Ga", 0.3333, 0.6667, 0.5037], ["Ga", 0.3333, 0.1667, 0.5037], ["Ga", 0.5, 0.5, 0.5037], ["Ga", 0.6667, 0.8333, 0.5037], ["Ga", 0.5, 0.0, 0.5037], ["Ga", 0.6667, 0.3333, 0.5037], ["Ga", 0.8333, 0.6667, 0.5037], ["Ga", 0.8333, 0.1667, 0.5037], ["N", 0.1667, 0.6667, 0.4896], ["N", 0.3333, 1.0, 0.4896], ["N", 0.1667, 0.1667, 0.4896], ["N", 0.3333, 0.5, 0.4896], ["N", 0.5, 0.8333, 0.4896], ["N", 0.5, 0.3333, 0.4896], ["N", 0.6667, 0.6667, 0.4896], ["N", 0.8333, 1.0, 0.4896], ["N", 0.6667, 0.1667, 0.4896], ["N", 0.8333, 0.5, 0.4896], ["N", 0.0, 0.8333, 0.4896], ["N", 1.0, 0.3333, 0.4896], ["Ga", 0.1667, 0.6667, 0.4465], ["Ga", 0.3333, 1.0, 0.4465], ["Ga", 0.1667, 0.1667, 0.4465], ["Ga", 0.3333, 0.5, 0.4465], ["Ga", 0.5, 0.8333, 0.4465], ["Ga", 0.5, 0.3333, 0.4465], ["Ga", 0.6667, 0.6667, 0.4465], ["Ga", 0.8333, 1.0, 0.4465], ["Ga", 0.6667, 0.1667, 0.4465], ["Ga", 0.8333, 0.5, 0.4465], ["Ga", 0.0, 0.8333, 0.4465], ["Ga", 1.0, 0.3333, 0.4465], ["N", 0.0, 0.5, 0.4324], ["N", 0.1667, 0.8333, 0.4324], ["N", 0.0, 0.0, 0.4324], ["N", 0.1667, 0.3333, 0.4324], ["N", 0.3333, 0.6667, 0.4324], ["N", 0.3333, 0.1667, 0.4324], ["N", 0.5, 0.5, 0.4324], ["N", 0.6667, 0.8333, 0.4324], ["N", 0.5, 0.0, 0.4324], ["N", 0.6667, 0.3333, 0.4324], ["N", 0.8333, 0.6667, 0.4324], ["N", 0.8333, 0.1667, 0.4324], ["Ga", 0.0, 0.5, 0.3893], ["Ga", 0.1667, 0.8333, 0.3893], ["Ga", 0.0, 0.0, 0.3893], ["Ga", 0.1667, 0.3333, 0.3893], ["Ga", 0.3333, 0.6667, 0.3893], ["Ga", 0.3333, 0.1667, 0.3893], ["Ga", 0.5, 0.5, 0.3893], ["Ga", 0.6667, 0.8333, 0.3893], ["Ga", 0.5, 0.0, 0.3893], ["Ga", 0.6667, 0.3333, 0.3893], ["Ga", 0.8333, 0.6667, 0.3893], ["Ga", 0.8333, 0.1667, 0.3893], ["N", 0.1667, 0.6667, 0.3752], ["N", 0.3333, 1.0, 0.3752], ["N", 0.1667, 0.1667, 0.3752], ["N", 0.3333, 0.5, 0.3752], ["N", 0.5, 0.8333, 0.3752], ["N", 0.5, 0.3333, 0.3752], ["N", 0.6667, 0.6667, 0.3752], ["N", 0.8333, 1.0, 0.3752], ["N", 0.6667, 0.1667, 0.3752], ["N", 0.8333, 0.5, 0.3752], ["N", 0.0, 0.8333, 0.3752], ["N", 1.0, 0.3333, 0.3752], ["H", 0.3333, 1.0, 0.3527], ["H", 0.1667, 0.1667, 0.3527], ["H", 0.3333, 0.5, 0.3527], ["H", 0.5, 0.8333, 0.3527], ["H", 0.6667, 0.6667, 0.3527], ["H", 0.6667, 0.1667, 0.3527], ["H", 0.8333, 0.5, 0.3527], ["H", 0.0, 0.8333, 0.3527], ["H", 1.0, 0.3333, 0.3527], ["Ga", 0.9987, 0.499, 0.0], ["Ga", 0.1664, 0.8343, 0.9977], ["Ga", 0.9963, 0.002, 0.9979], ["Ga", 0.1717, 0.3443, 0.9978], ["Ga", 0.3323, 0.6715, 0.0004], ["Ga", 0.334, 0.1689, 0.0061], ["Ga", 0.4994, 0.5126, 0.9972], ["Ga", 0.6677, 0.8343, 0.0042], ["Ga", 0.5017, 0.0048, 0.998], ["Ga", 0.6673, 0.3344, 0.0025], ["Ga", 0.8353, 0.6666, 0.0005], ["Ga", 0.8284, 0.1669, 0.0003], ["N", 0.1638, 0.6675, 0.0138], ["N", 0.3341, 0.0022, 0.014], ["N", 0.1665, 0.1718, 0.0119], ["N", 0.3338, 0.5053, 0.0146], ["N", 0.4997, 0.8389, 0.0147], ["N", 0.4991, 0.3415, 0.0126], ["N", 0.668, 0.6652, 0.0148], ["N", 0.8346, 0.0041, 0.0152], ["N", 0.6639, 0.1662, 0.0155], ["N", 0.8348, 0.4996, 0.0157], ["N", 0.0027, 0.8391, 0.0128], ["N", 0.0002, 0.3312, 0.0133], ["Ga", 0.1661, 0.6666, 0.0567], ["Ga", 0.3337, 0.9983, 0.0573], ["Ga", 0.1645, 0.1675, 0.0568], ["Ga", 0.3336, 0.5008, 0.0569], ["Ga", 0.4993, 0.8343, 0.0572], ["Ga", 0.5013, 0.3366, 0.0573], ["Ga", 0.6667, 0.6654, 0.0573], ["Ga", 0.834, 0.0012, 0.0575], ["Ga", 0.6661, 0.1655, 0.0576], ["Ga", 0.8345, 0.5004, 0.0577], ["Ga", 0.0008, 0.8343, 0.0562], ["Ga", 0.0, 0.333, 0.0565], ["N", 0.0, 0.5, 0.0713], ["N", 0.1667, 0.8333, 0.0713], ["N", 0.0, 0.0, 0.0713], ["N", 0.1667, 0.3333, 0.0713], ["N", 0.3333, 0.6667, 0.0713], ["N", 0.3333, 0.1667, 0.0713], ["N", 0.5, 0.5, 0.0713], ["N", 0.6667, 0.8333, 0.0713], ["N", 0.5, 0.0, 0.0713], ["N", 0.6667, 0.3333, 0.0713], ["N", 0.8333, 0.6667, 0.0713], ["N", 0.8333, 0.1667, 0.0713], ["Ga", 0.0, 0.5, 0.1144], ["Ga", 0.1667, 0.8333, 0.1144], ["Ga", 0.0, 0.0, 0.1144], ["Ga", 0.1667, 0.3333, 0.1144], ["Ga", 0.3333, 0.6667, 0.1144], ["Ga", 0.3333, 0.1667, 0.1144], ["Ga", 0.5, 0.5, 0.1144], ["Ga", 0.6667, 0.8333, 0.1144], ["Ga", 0.5, 0.0, 0.1144], ["Ga", 0.6667, 0.3333, 0.1144], ["Ga", 0.8333, 0.6667, 0.1144], ["Ga", 0.8333, 0.1667, 0.1144], ["N", 0.1667, 0.6667, 0.1286], ["N", 0.3333, 1.0, 0.1286], ["N", 0.1667, 0.1667, 0.1286], ["N", 0.3333, 0.5, 0.1286], ["N", 0.5, 0.8333, 0.1286], ["N", 0.5, 0.3333, 0.1286], ["N", 0.6667, 0.6667, 0.1286], ["N", 0.8333, 1.0, 0.1286], ["N", 0.6667, 0.1667, 0.1286], ["N", 0.8333, 0.5, 0.1286], ["N", 0.0, 0.8333, 0.1286], ["N", 1.0, 0.3333, 0.1286], ["Ga", 0.1667, 0.6667, 0.1717], ["Ga", 0.3333, 1.0, 0.1717], ["Ga", 0.1667, 0.1667, 0.1717], ["Ga", 0.3333, 0.5, 0.1717], ["Ga", 0.5, 0.8333, 0.1717], ["Ga", 0.5, 0.3333, 0.1717], ["Ga", 0.6667, 0.6667, 0.1717], ["Ga", 0.8333, 1.0, 0.1717], ["Ga", 0.6667, 0.1667, 0.1717], ["Ga", 0.8333, 0.5, 0.1717], ["Ga", 0.0, 0.8333, 0.1717], ["Ga", 1.0, 0.3333, 0.1717], ["N", 0.0, 0.5, 0.1858], ["N", 0.1667, 0.8333, 0.1858], ["N", 0.0, 0.0, 0.1858], ["N", 0.1667, 0.3333, 0.1858], ["N", 0.3333, 0.6667, 0.1858], ["N", 0.3333, 0.1667, 0.1858], ["N", 0.5, 0.5, 0.1858], ["N", 0.6667, 0.8333, 0.1858], ["N", 0.5, 0.0, 0.1858], ["N", 0.6667, 0.3333, 0.1858], ["N", 0.8333, 0.6667, 0.1858], ["N", 0.8333, 0.1667, 0.1858], ["Ga", 0.0, 0.5, 0.2289], ["Ga", 0.1667, 0.8333, 0.2289], ["Ga", 0.0, 0.0, 0.2289], ["Ga", 0.1667, 0.3333, 0.2289], ["Ga", 0.3333, 0.6667, 0.2289], ["Ga", 0.3333, 0.1667, 0.2289], ["Ga", 0.5, 0.5, 0.2289], ["Ga", 0.6667, 0.8333, 0.2289], ["Ga", 0.5, 0.0, 0.2289], ["Ga", 0.6667, 0.3333, 0.2289], ["Ga", 0.8333, 0.6667, 0.2289], ["Ga", 0.8333, 0.1667, 0.2289], ["N", 0.1667, 0.6667, 0.243], ["N", 0.3333, 1.0, 0.243], ["N", 0.1667, 0.1667, 0.243], ["N", 0.3333, 0.5, 0.243], ["N", 0.5, 0.8333, 0.243], ["N", 0.5, 0.3333, 0.243], ["N", 0.6667, 0.6667, 0.243], ["N", 0.8333, 1.0, 0.243], ["N", 0.6667, 0.1667, 0.243], ["N", 0.8333, 0.5, 0.243], ["N", 0.0, 0.8333, 0.243], ["N", 1.0, 0.3333, 0.243], ["H", 0.3333, 1.0, 0.2655], ["H", 0.1667, 0.1667, 0.2655], ["H", 0.3333, 0.5, 0.2655], ["H", 0.5, 0.8333, 0.2655], ["H", 0.6667, 0.6667, 0.2655], ["H", 0.6667, 0.1667, 0.2655], ["H", 0.8333, 0.5, 0.2655], ["H", 0.0, 0.8333, 0.2655], ["H", 1.0, 0.3333, 0.2655], ["O", 0.6869, 0.2323, 0.9134], ["Be", 0.5366, 0.6832, 0.7406], ["Zr", 0.5466, 0.1645, 0.8818], ["Zr", 0.8224, 0.4374, 0.685], ["O", 0.1396, 0.7366, 0.7385], ["O", 0.8769, 0.147, 0.6546], ["Be", 0.099, 0.6383, 0.7128], ["Be", 0.9013, 0.1184, 0.7238], ["O", 0.1044, 0.2188, 0.7917], ["O", 0.7854, 0.1408, 0.9596], ["O", 0.1587, 0.5401, 0.7081], ["O", 0.3421, 0.9121, 0.7711], ["O", 0.1542, 0.1322, 0.6954], ["O", 0.6684, 0.2861, 0.6572], ["O", 0.0391, 0.0154, 0.8275], ["Zr", 0.5172, 0.4597, 0.8889], ["Be", 0.3964, 0.8501, 0.6761], ["O", 0.1699, 0.657, 0.8083], ["O", 0.1941, 0.3926, 0.9576], ["Be", 0.7868, 0.5517, 0.8865], ["O", 0.3067, 0.0816, 0.8042], ["Be", 0.4174, 0.6293, 0.7901], ["Zr", 0.2762, 0.0476, 0.689], ["O", 0.0071, 0.2589, 0.7037], ["Be", 0.7636, 0.1351, 0.7847], ["O", 0.3712, 0.1813, 0.6585], ["O", 0.6175, 0.8405, 0.755], ["O", 0.5361, 0.7454, 0.8083], ["O", 0.6139, 0.5935, 0.7458], ["O", 0.8919, 0.2761, 0.7982], ["O", 0.6133, 0.0599, 0.8478], ["O", 0.9145, 0.5497, 0.8971], ["O", 0.6741, 0.4739, 0.7012], ["O", 0.3492, 0.8425, 0.8398], ["O", 0.7429, 0.7167, 0.6935], ["Be", 0.0193, 0.5733, 0.8201], ["O", 0.8812, 0.3837, 0.7225], ["Be", 0.2956, 0.8379, 0.7404], ["Zr", 0.9482, 0.7863, 0.6796], ["Zr", 0.6157, 0.9477, 0.7209], ["O", 0.6693, 0.8601, 0.6568], ["Be", 0.6212, 0.7334, 0.6785], ["Zr", 0.3476, 0.8475, 0.9325], ["Be", 0.7661, 0.2341, 0.7278], ["O", 0.3714, 0.1008, 0.7279], ["Zr", 0.081, 0.5304, 0.8824], ["O", 0.1587, 0.8759, 0.6594], ["O", 0.7826, 0.1289, 0.7471], ["Zr", 0.4343, 0.1271, 0.7693], ["Be", 0.3396, 0.487, 0.9402], ["O", 0.9737, 0.4517, 0.8424], ["Zr", 0.2751, 0.3866, 0.7615], ["O", 0.4876, 0.9974, 0.6604], ["O", 0.9888, 0.4685, 0.9596], ["O", 0.2856, 0.2737, 0.8375], ["Be", 0.3675, 0.197, 0.8288], ["O", 0.6735, 0.3155, 0.9629], ["Zr", 0.7754, 0.644, 0.8236], ["Be", 0.5745, 0.7224, 0.8407], ["Be", 0.6522, 0.1736, 0.9469], ["Be", 0.7605, 0.6633, 0.7655], ["O", 0.5173, 0.717, 0.7053], ["O", 0.7959, 0.9948, 0.7022], ["O", 0.5134, 0.2176, 0.8383], ["Be", 0.3895, 0.6073, 0.8744], ["O", 0.9908, 0.6335, 0.6909], ["Zr", 0.1884, 0.8585, 0.807], ["Be", 0.1214, 0.1982, 0.8269], ["Be", 0.0828, 0.9656, 0.8575], ["O", 0.7558, 0.981, 0.8949], ["Be", 0.1598, 0.2738, 0.6942], ["Be", 0.5858, 0.1432, 0.8229], ["Be", 0.0159, 0.2896, 0.7813], ["O", 0.8648, 0.6786, 0.7413], ["O", 0.1752, 0.3598, 0.6617], ["O", 0.8501, 0.634, 0.9622], ["Be", 0.0745, 0.4103, 0.9433], ["O", 0.3253, 0.4832, 0.8031], ["Be", 0.6009, 0.8642, 0.8937], ["O", 0.1768, 0.9055, 0.8532], ["Be", 0.5018, 0.9021, 0.848], ["Be", 0.062, 0.0331, 0.7192], ["Be", 0.9468, 0.3089, 0.83], ["Be", 0.9886, 0.2911, 0.669], ["Be", 0.8217, 0.991, 0.6676], ["O", 0.7864, 0.0054, 0.7986], ["O", 0.9677, 0.6822, 0.8208], ["O", 0.5286, 0.8195, 0.9223], ["O", 0.2087, 0.8459, 0.9591], ["Zr", 0.9641, 0.9901, 0.7844], ["O", 0.3915, 0.8689, 0.7106], ["Zr", 0.8675, 0.0056, 0.8564], ["O", 0.257, 0.5756, 0.8566], ["O", 0.9962, 0.2138, 0.845], ["O", 0.5268, 0.5624, 0.6612], ["O", 0.3398, 0.707, 0.6595], ["Zr", 0.7985, 0.9871, 0.9394], ["O", 0.4798, 0.5507, 0.958], ["O", 0.7886, 0.7857, 0.7874], ["Be", 0.2739, 0.8641, 0.8716], ["O", 0.612, 0.141, 0.7893], ["O", 0.3902, 0.6, 0.7565], ["Zr", 0.3254, 0.5512, 0.6894], ["O", 0.9363, 0.94, 0.6566], ["O", 0.4012, 0.9773, 0.8936], ["O", 0.6883, 0.5201, 0.7893], ["O", 0.3823, 0.525, 0.9055], ["O", 0.4446, 0.2652, 0.8939], ["O", 0.7994, 0.5992, 0.6537], ["O", 0.508, 0.0296, 0.9572], ["O", 0.7407, 0.7893, 0.8452], ["O", 0.6443, 0.1507, 0.7062], ["Be", 0.5142, 0.7213, 0.9498], ["O", 0.4754, 0.5507, 0.8518], ["Zr", 0.8204, 0.4786, 0.9385], ["Be", 0.595, 0.1462, 0.674], ["O", 0.0576, 0.3948, 0.9105], ["O", 0.9625, 0.4166, 0.657], ["Be", 0.0276, 0.7855, 0.7443], ["O", 0.988, 0.0656, 0.7428], ["O", 0.0637, 0.8977, 0.7149], ["O", 0.0891, 0.378, 0.7549], ["O", 0.9667, 0.0162, 0.9586], ["O", 0.6673, 0.8233, 0.9641], ["O", 0.9904, 0.9751, 0.8808], ["Be", 0.7281, 0.612, 0.7211], ["Be", 0.3522, 0.4335, 0.832], ["Be", 0.568, 0.4634, 0.767], ["O", 0.361, 0.6999, 0.9605], ["O", 0.2143, 0.7337, 0.8964], ["O", 0.699, 0.5156, 0.859], ["Be", 0.6643, 0.5634, 0.675], ["O", 0.0665, 0.8815, 0.775], ["O", 0.2882, 0.387, 0.7149], ["Be", 0.0368, 0.3945, 0.7239], ["Be", 0.6721, 0.8478, 0.7884], ["Be", 0.2744, 0.6823, 0.8329], ["O", 0.6888, 0.5299, 0.9132], ["O", 0.52, 0.7878, 0.866], ["O", 0.4308, 0.3245, 0.7678]]}, "definitions": "The barrier for holes is the channel's valence edge less the insulator's, and that for electrons is the insulator's conduction edge less the channel's. By our own rule, the glass's valence edge passes over one filled level for every 20 anions, which in oxides usually puts it 0.2 to 0.7 eV under the highest, and with nitrogen can put it further. Its conduction edge passes over up to as many empty levels that are spread over fewer than ten atoms.", "run_times": ["r²SCAN and HSE06 on the channel's crystal (4 atoms): 11 s on 16 vCPUs (Intel Xeon).", "melt, quench and vibrations of the glass with PET-MAD, 6 runs (124 atoms): 2,640 to 2,899 s each on 4 vCPUs (AMD EPYC).", "r²SCAN relaxation of the glass in the DFT code, 6 runs (124 atoms): 126 to 358 s each on 16 vCPUs (AMD EPYC, Intel Xeon).", "levels of the glass in the DFT code, once with HSE06 and twice with dielectric-dependent PBE0, 6 runs (124 atoms): 159 to 272 s each on 16 vCPUs (AMD EPYC, Intel Xeon).", "melt and quench of the insulator on the channel with PET-MAD, 10 runs (308 atoms): 1,597 to 2,443 s each on 16 vCPUs (AMD EPYC).", "r²SCAN relaxation of the stack in the DFT code, 10 runs (398 atoms): 273 to 1,484 s each on 16 vCPUs (AMD EPYC, Intel Xeon)."]}